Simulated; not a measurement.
{"formula": "Sr3Hg2Sb4", "space_group": "C2/m", "property": "optical response and colour of a metal", "method": {"name": "r²SCAN+rVV10", "program": "dft", "known_error": "In our tests on 21 metals, its reflectance near 633 nm missed the measured one by 4 percentage points in the median, but by 19 to 28 in copper, TiN and AuAl₂, and in an earlier test by 38 in VN."}, "notes": ["The spectrum is that of independent particles, without local fields or spin–orbit coupling. The free electrons' damping isn't calculated, but taken as 0.1 eV. The transitions between bands are smeared by 0.1 eV, and their lifetimes, which would smooth peaks and dips, are left out.", "A reflectance is a flat surface's at normal incidence, and the colour is that of its mirror reflection in daylight. They and ε are means over polarisations. The film is free-standing and has that mean ε, and the sunlight is AM1.5G. The sphere is far smaller than the wavelength, and a value for a range is a mean over photon energy."], "caution": "Some of these results are doubtful; see the notes after them.", "structure": {"cell": {"a": 17.213, "b": 4.791, "c": 7.3, "beta": 112.52}, "sites": [["Sr", "2a", 0, 0, 0], ["Sr", "4i", 0.1404, 0, 0.6144], ["Hg", "4i", 0.3395, 0, 0.0154], ["Sb", "4i", 0.2098, 0, 0.2219], ["Sb", "4i", 0.4898, 0, 0.6823]], "relaxed_in": "r²SCAN+rVV10", "starting_structure": "a calculated one from the Open Quantum Materials Database"}, "values": {"unscreened_plasma_energy_of_free_electrons_eV": null, "polarisation_of_plasmon_and_onset": "none, as they are those of the mean ε", "lowest_plasmon_eV": null, "interband_onset_eV": null, "reflectance_percent": {"450 nm": 46, "550 nm": 46, "633 nm": 45, "650 nm": 44}, "permittivity_at_633_nm": {"ε1": 16, "ε2": 15}, "interband_ε2": {"0.5 eV": 6.0, "0.75 eV": 5.5, "1 eV": 7.1, "1.25 eV": 6.7, "1.5 eV": 8.2, "2 eV": 15, "3 eV": 16, "5 eV": 6.7}, "colour_CIELAB": {"L*": 74, "a*": 0, "b*": 0, "C*": 0}, "sunlight_absorbed_by_an_opaque_piece_percent": 58, "daylight_through_a_10_nm_film_percent": 25, "width_of_hyperbolic_range_eV": 0.0, "absorption_of_a_small_sphere_in_water_um2_per_um3": {"400 to 700 nm": 10, "700 to 1350 nm": 2.7}, "mean_interband_ε2_from_800_to_2500_nm": 6.6}, "ground_state": {"method": "r²SCAN+rVV10", "program": "dft", "energy_above_hull_meV_per_atom": 0, "magnetic_order": "none"}, "notes_on_the_results": {"notes": ["In this method it is a semimetal, whose few free carriers depend on how the Fermi level is smeared. Their plasma energy comes out about 1.3 eV (1.6 at 3° from c, 1.4 along b and 0.6 nearly perpendicular to the bc plane), which is too rough to count as a value, and the plasmon gets none either.", "Up to 8 eV, the mean ε₂ of the transitions between bands has a local peak of 18 at 2.2 eV. It is already over 1 at 0.3 eV, the lowest energy that is looked at, so no onset is given.", "At 633 nm, depending on the polarisation, the reflectance runs from 42 to 48%, a contrast of 5 points by the unrounded values.", "The absorption of a small sphere of it in water has no strong, clear peak between 0.5 and 5 eV, but rises to 80 μm² per μm³ by 5 eV. The sphere's plasmon needs ε₁ near −3.5 and a small ε₂.", "From 3.36 eV to 3.62 eV, ε₁ is negative for one polarisation and positive for another, and that is the widest of several such stretches. But to count as hyperbolic it has to be larger in size than ε₂ in both, and no such range is 0.05 eV wide. Within that stretch it comes nearest at 3.41 eV, where ε is −0.50 + 15i nearly perpendicular to the bc plane and 0.49 + 16i at 5° from c."]}, "run_times": {"this_property": ["r²SCAN+rVV10 single point with independent-particle optics (9 atoms, 243 k-points, 156 bands, k·p interpolation between the k-points): 22 s on 16 vCPUs (AMD EPYC)."]}}